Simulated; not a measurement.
{"formula": "CsSnI3", "space_group": "Pnma", "property": "relaxed structure and ground state", "method": {"name": "RPBE", "program": "dft", "in_general": "The crystal is relaxed with density functional theory in a plane-wave PAW code, using RPBE, a GGA functional, with spin. DFT starts from a learned potential's guess (PET-MAD or PET-OMat) where that lies near the starting structure, and from the starting structure too where the guess goes far. A few collinear magnetic orders are tried wherever a moment survives, and the relaxation keeps the starting symmetry unless such an order lowers it. All this is at 0 K, for perfectly ordered crystals, without zero-point energy, spin–orbit coupling, a Hubbard U or long-range dispersion forces.", "caveats": ["Spin–orbit coupling, which is left out, may narrow this gap. In our tests on 207 iodides, pooled over methods from PBE and r²SCAN to hybrids and G₀W₀, it took 0.2 eV off the gap in the median, and up to 0.5.", "Two forms have this group. This is the yellow one, and the black perovskite is calculated apart."]}, "values": {"volume_Å3_per_atom": 53.49, "density_g_per_cm3": 3.93, "formation_energy_eV_per_atom": -0.959, "band_gap_eV": 2.25, "least_direct_gap_eV": 2.38, "magnetic_order": "none"}, "structure": {"cell": {"a": 11.721, "b": 4.945, "c": 18.457}, "sites": [["Cs", "4c", 0.0574, 0.25, 0.172], ["Sn", "4c", 0.3375, 0.25, 0.9412], ["I", "4c", 0.2228, 0.25, 0.7925], ["I", "4c", 0.3251, 0.25, 0.5036], ["I", "4c", 0.4933, 0.25, 0.1062]], "relaxed_in": "RPBE", "starting_structure": "a measured one from the Crystallography Open Database", "before_relaxation": {"space_group": "Pnma", "cell": {"a": 10.349, "b": 4.763, "c": 17.684}, "sites": [["Cs", "4c", 0.0862, 0.25, 0.1696], ["Sn", "4c", 0.343, 0.25, 0.937], ["I", "4c", 0.204, 0.25, 0.7913], ["I", "4c", 0.3334, 0.25, 0.4993], ["I", "4c", 0.4694, 0.25, 0.1182]]}}, "measured": ["Measured at 300 K: a = 10.349 Å, b = 4.763 Å and c = 17.684 Å (Chung et al., Journal of the American Chemical Society, 2012; COD 4117956). The relaxed volume is 22.7% larger. In the measured cell, the relaxed fractional coordinates put the farthest atom 0.33 Å from its measured place. One Cs atom's 2 nearest Cs in the measured crystal lie at a mean of 4.76 Å, and in the relaxed one the same atoms lie at a mean of 4.95 Å. One Sn atom's 6 nearest I in the measured crystal lie at a mean of 3.21 Å, and in the relaxed one the same atoms lie at a mean of 3.31 Å. Either the calculation or the measurement may be at fault, since published coordinates are often much less sure than the cell."], "notes_on_the_results": {"notes": ["Relaxed CsSnI₃: space group Pnma, 20 atoms in the primitive cell, 53.49 Å³ per atom, 3.93 g/cm³", "Neighbours: Cs has 8 I at 4.16 to 4.23 Å. Sn has 6 I at 3.06 to 3.55 Å [SnI₆ octahedron, uneven bonds, angles 83 to 98°]. I1 has 1 Sn at 3.06 Å and 4 Cs (2 at 4.16 and 2 at 4.21 Å). I2 has 2 Sn at 3.33 Å (96° apart) and 3 Cs (2 at 4.20 and 1 at 4.23 Å). I3 has 3 Sn (2 at 3.29 and 1 at 3.55 Å) and 1 Cs at 4.16 Å.", "Formation energy: −0.959 eV per atom, from bcc Cs (space group Im-3m), grey Sn (space group Fd-3m) and solid I₂ (space group Cmce).", "Magnetism: no moments survive from a start with parallel spins.", "Band gap (RPBE): 2.25 eV, indirect, from a point near k = (0, 0.29, 0) to the zone-boundary point k = (0.5, 0, 0.5). The least direct gap is 2.38 eV, at a point near k = (0.4, 0, 0). Spin–orbit coupling, which is left out, may narrow this gap. In our tests on 207 iodides, pooled over methods from PBE and r²SCAN to hybrids and G₀W₀, it took 0.2 eV off the gap in the median, and up to 0.5. Here k is in the reciprocal axes of the conventional cell."]}, "run_times": {"this_calculation": ["RPBE single point (20 atoms, 12 k-points, spin-polarised): 67 s on 4 vCPUs (Intel Xeon).", "RPBE relaxation, 2 runs (20 atoms, 12 k-points): 49 s (2 steps) and 2.2 min (10 steps) on 4 vCPUs (Intel Xeon).", "RPBE relaxation (20 atoms, 42 k-points, 2 steps): 12 s on 16 vCPUs (AMD EPYC).", "RPBE single point with band energies, 3 runs (20 atoms, 12 k-points): from 12 s (bands at 16 k-points) to 37 s (bands at 41 k-points) on 16 vCPUs (AMD EPYC), summing to 70 s.", "Together these used 38 vCPU-minutes."]}}